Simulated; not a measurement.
{"formula": "AgTe2F11", "space_group": "Ima2", "property": "refractive index and optical absorption", "method": {"name": "r²SCAN by independent particles, moved to HSE06's gap, without excitons, local fields, phonons or spin–orbit coupling", "program": "dft", "known_error": "In our tests on 54 crystals with direct gaps over 1.2 eV, it missed the refractive index measured below the gap by 3% on average, while Abbe numbers were about a quarter too high, and absorption near the edge was often only half the measured."}, "notes": ["If p, d or f levels of Te form a band edge, spin–orbit coupling mixes them, which can brighten a weak or forbidden transition, though not one that parity forbids, and can shrink the spread between polarisations.", "The onsets share the error of HSE06's gap. In our tests on 80 compounds of Cu or Ag, HSE06 missed the measured gap by 0.35 eV on average, and was usually too narrow.", "The remaining notes are on the crystal's structure and ground state.", "r²SCAN puts Cu's and Ag's filled d levels too high, so such a compound's gap is typically 1 to 2 eV too narrow, and can close."], "values": {"refractive_index_at_long_wavelengths": 1.52, "electronic_permittivity": 2.3, "refractive_index_at_589_nm": 1.54, "refractive_index_at_589_nm_by_polarisation": {"along a": 1.55, "along b": 1.56, "along c": 1.51}, "birefringence_at_long_wavelengths": 0.037, "birefringence_at_589_nm": 0.046, "abbe_number": null, "onset_of_direct_absorption_at_1_per_μm_eV": 3.02, "onset_above_band_gap_eV": 0.28, "onset_of_direct_absorption_at_10_per_μm_eV": 5.63, "direct_absorption_at_589_nm_per_μm": 0, "efficiency_of_an_ideal_solar_cell_0.5_μm_thick_by_direct_absorption_percent": 3.4}, "structure": {"cell": {"a": 9.91, "b": 10.171, "c": 9.46}, "sites": [["Ag", "4a", 0, 0, 0], ["Te", "4b", 0.25, 0.1817, 0.4657], ["Te", "4b", 0.25, 0.7398, 0.2282], ["F", "4b", 0.25, 0.0422, 0.5888], ["F", "4b", 0.25, 0.172, 0.8503], ["F", "4b", 0.25, 0.6636, 0.8969], ["F", "8c", 0.1064, 0.6409, 0.3346], ["F", "8c", 0.115, 0.6259, 0.6741], ["F", "8c", 0.118, 0.1057, 0.3586], ["F", "8c", 0.1198, 0.2376, 0.0747]], "relaxed_in": "r²SCAN", "starting_structure": "a calculated one from the Alexandria database"}, "ground_state": {"method": "r²SCAN", "program": "dft", "energy_above_hull_meV_per_atom": 36, "magnetic_order": "none"}, "notes_on_the_results": {"notes": ["Every transition is moved up by 1.17 eV, which makes the least direct gap 2.75 eV, as in HSE06. That is also its band gap, to within 0.02 eV.", "The transition across r²SCAN's least direct gap, at Γ, is forbidden or nearly so: its Kane energy 2|p|²/m is under 0.01 eV. No transition at that point up to 3.0 eV higher has a mean Kane energy of 1 eV.", "Some polarisation reaches 1 per μm at 2.93 eV, and at 3.06 eV all of them do, a spread of 0.14 eV. By axis, it is first reached at 3.03 eV along a, 2.93 eV along b and 3.06 eV along c.", "Up to 10 eV, the mean ε₂, smoothed by 0.1 eV, has 6 peaks, of which the lowest in energy and the most prominent are 0.15 at 3.1 eV, 0.36 at 3.8 eV, 1.9 at 7.0 eV and 2.3 at 8.5 eV.", "The mean index rises by 0.0228 from 656 to 486 nm, for an Abbe number of 23.8, which doesn't count, since the crystal absorbs at or near those wavelengths.", "Sunlight (AM1.5G) offers 3.7 mA/cm² above the band gap of 2.74 eV, of which a film 500 nm thick on a mirror, with no reflection at its front, absorbs 1.5. With only the radiative loss of a perfect absorber with that gap, a film's efficiency would be 3.4%."]}, "run_times": {"this_property": ["HSE06 single point with band energies (28 atoms, 3×3×3 k-mesh, bands at 6 k-points): 76 s on 16 vCPUs (AMD EPYC).", "r²SCAN single point with independent-particle optics (28 atoms, 32 k-points, 224 bands, k·p interpolation between the k-points): 2.0 min on 4 vCPUs (AMD EPYC).", "r²SCAN single point with independent-particle optics (28 atoms, 32 k-points, 1 k-point for the optics, 43 empty bands): 46 s on 4 vCPUs (AMD EPYC).", "Together these used 31 vCPU-minutes."]}}